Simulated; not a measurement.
{"formula": "Rb3Mg2I2Br5", "space_group": "I4/mmm", "property": "effective masses", "method": {"name": "r²SCAN+rVV10 without spin–orbit coupling or phonons, as the bare bands' conductivity masses, averaged over each edge's carriers at 300 K", "program": "The DFT code and BoltzTraP2 26.3.1", "known_error": "In our tests against HSE06 with spin–orbit coupling, r²SCAN's mean masses were 8% off for the electrons of 12 semiconductors and 13% off for the holes of nine, which were mostly too light."}, "notes": ["A carrier's mass is the harmonic mean over directions.", "The distance to the next band is the least at one k-point, among the states within 0.1 eV of the edge.", "Spin–orbit coupling on its heavy atoms can change the masses markedly.", "Coordinates of k are in the reciprocal axes of the conventional cell.", "The remaining notes are on the crystal's structure and ground state.", "The gap of a halide in r²SCAN+rVV10 is typically 25 to 35% too narrow, by our tests.", "With spin–orbit coupling a gap in r²SCAN+rVV10 is usually too narrow, so it needn't be nearer the real one than the gap without."], "caution": "Some of these results are doubtful; see the notes after them.", "values": {"electron_mass_mₑ": 0.47, "electron_masses_by_direction_mₑ": {"in the ab plane": 0.35, "along c": 1.3}, "electron_density_of_states_mass_mₑ": 0.49, "effective_density_of_conduction_states_at_300_K_per_cm3": 8.5e+18, "conduction_bottom_at": "Γ", "distance_to_the_next_conduction_band_eV": 0.9, "hole_mass_mₑ": 2.5, "hole_masses_by_direction_mₑ": {"in the ab plane": 3.7, "along c": 1.5}, "hole_density_of_states_mass_mₑ": 3.9, "effective_density_of_valence_states_at_300_K_per_cm3": 1.9e+20, "valence_top_at": "zone-boundary point k = (0.5, 0.5, 0)", "distance_to_the_next_valence_band_eV": 0.0}, "structure": {"cell": {"a": 5.31, "c": 28.452}, "sites": [["Rb", "2a", 0, 0, 0], ["Rb", "4e", 0, 0, 0.1756], ["Mg", "4e", 0, 0, 0.4055], ["I", "4e", 0, 0, 0.304], ["Br", "2b", 0, 0, 0.5], ["Br", "8g", 0, 0.5, 0.0909]], "relaxed_in": "r²SCAN+rVV10", "starting_structure": "a calculated one from the Alexandria database"}, "ground_state": {"method": "r²SCAN+rVV10", "program": "dft", "energy_above_hull_meV_per_atom": 7, "magnetic_order": "none"}, "notes_on_the_results": {"notes": ["With spin–orbit coupling the valence top is at Γ, so the holes' masses may differ from these."]}, "run_times": {"this_property": ["r²SCAN+rVV10 single point with band energies (12 atoms, 25 k-points, bands at 21 k-points): 10 s on 4 vCPUs (Intel Xeon).", "r²SCAN+rVV10 single point with band energies, 5 runs (12 atoms, 25 k-points): from 6 s (bands at 198 k-points) to 17 s (bands at 320 k-points) on 16 vCPUs (AMD EPYC), summing to 44 s.", "BoltzTraP2, band interpolation and Boltzmann transport (12 atoms, 7 bands, 395 irreducible k-points): 7 s on 4 vCPUs (AMD EPYC).", "Together these used 13 vCPU-minutes."]}}